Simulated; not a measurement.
{"formula": "SrLaCuRuO6", "space_group": "Pc", "property": "electric field gradients and quadrupole couplings", "method": {"name": "r²SCAN+U (U = 3 eV on Cu)", "program": "dft", "known_error": "In our tests on 74 crystals, none a known magnet or with a U, 83 quadrupole couplings lay typically 10% from the measured ones, but small ones can be far off, and in four salts with nearly degenerate d orbitals Fe's Mössbauer splittings were mostly 1.6 to 3 times too large."}, "notes": ["The gradients are for atoms at rest. Vzz is the tensor's principal value of largest size. A coupling is the size of eQVzz/h, for the isotope's tabulated quadrupole moment Q (Stone, IAEA, INDC(NDS)-0833, 2021). A site's number counts its element's sites in the structure's order.", "The gradients are those of the magnetic state, whose order, uneven filling of the orbitals or slight distortion can give a site a gradient or an asymmetry that the structure's symmetry forbids. Where it makes a site's atoms differ, the largest is given. An NQR line leaves out the hyperfine field of that order, which would split it.", "The remaining notes are on the crystal's structure and ground state.", "r²SCAN+U can choose the wrong magnetic order, or give one to a crystal that really has none.", "Where Cu is beyond divalent, the gap and the moments can be false: r²SCAN with a U gave both to LaCuO₃, whose films are paramagnetic metals (Wang et al., arXiv:2504.07369, 2025)."], "caution": "The crystal's structure or ground state is in some doubt; see the notes after the results.", "values": {"sites": {"Sr": {"Vzz_1e21_V_per_m2": -4.89, "asymmetry": 0.53, "isotope": "87Sr", "quadrupole_coupling_size_MHz": 36.1, "highest_NQR_line_MHz": 5.87}, "La": {"Vzz_1e21_V_per_m2": -10.8, "asymmetry": 0.5, "isotope": "139La", "quadrupole_coupling_size_MHz": 53.7, "highest_NQR_line_MHz": 11.2}, "Cu": {"Vzz_1e21_V_per_m2": 22.6, "asymmetry": 0.01, "Vzz_axis": "towards a neighbouring O", "isotope": "63Cu", "quadrupole_coupling_size_MHz": 120, "highest_NQR_line_MHz": 60.1}, "Ru": {"Vzz_1e21_V_per_m2": 4.06, "asymmetry": 0.14, "isotope": "101Ru", "quadrupole_coupling_size_MHz": 45.1, "highest_NQR_line_MHz": 13.5}, "O1": {"Vzz_1e21_V_per_m2": 7.33, "asymmetry": 0.4, "isotope": "17O", "quadrupole_coupling_size_MHz": 4.54, "highest_NQR_line_MHz": 1.32}, "O2": {"Vzz_1e21_V_per_m2": 7.27, "asymmetry": 0.22, "isotope": "17O", "quadrupole_coupling_size_MHz": 4.5, "highest_NQR_line_MHz": 1.34}, "O3": {"Vzz_1e21_V_per_m2": 7.14, "asymmetry": 0.33, "isotope": "17O", "quadrupole_coupling_size_MHz": 4.42, "highest_NQR_line_MHz": 1.3}, "O4": {"Vzz_1e21_V_per_m2": 7.23, "asymmetry": 0.1, "isotope": "17O", "quadrupole_coupling_size_MHz": 4.47, "highest_NQR_line_MHz": 1.34}, "O5": {"Vzz_1e21_V_per_m2": 9.39, "asymmetry": 0.17, "isotope": "17O", "quadrupole_coupling_size_MHz": 5.81, "highest_NQR_line_MHz": 1.73}, "O6": {"Vzz_1e21_V_per_m2": 8.75, "asymmetry": 0.32, "isotope": "17O", "quadrupole_coupling_size_MHz": 5.41, "highest_NQR_line_MHz": 1.59}}}, "structure": {"cell": {"a": 5.672, "b": 5.702, "c": 9.47, "beta": 126.37}, "sites": [["Sr", "2a", 0, 0.2172, 0], ["La", "2a", 0.4914, 0.2923, 0.5004], ["Cu", "2a", 0.7481, 0.2441, 0.251], ["Ru", "2a", 0.2471, 0.247, 0.7492], ["O", "2a", 0.0146, 0.4583, 0.7841], ["O", "2a", 0.0924, 0.0294, 0.291], ["O", "2a", 0.4174, 0.4849, 0.2123], ["O", "2a", 0.4811, 0.0485, 0.7087], ["O", "2a", 0.5624, 0.2682, 1.001], ["O", "2a", 0.9135, 0.2342, 0.4987]], "relaxed_in": "r²SCAN+U (U = 3 eV on Cu)", "starting_structure": "a calculated one from the Materials Project"}, "ground_state": {"method": "r²SCAN+U", "program": "dft", "energy_above_hull_meV_per_atom": 0, "magnetic_order": "antiferromagnetic"}, "notes_on_the_results": {"notes": ["Among the atoms of Cu, Vzz lies along 2 different directions.", "By Löwdin's projections, Cu's d orbitals hold 9.24 electrons, and dxy + dx²−y² − (dxz + dyz)/2 − dz² is +0.67, with z along the axis of Vzz. These counts move charge from anions to cations, so they compare only between sites with like neighbours, and to about 0.03 electron. A positive imbalance makes Vzz more positive, but uneven p orbitals, which aren't counted, often outweigh it.", "The remaining notes are on the crystal's structure and ground state.", "The electrons with a U may settle in several states, and this is the lowest that a search found in this cell.", "The crystal has moments on Ru, which has no U, and in our tests on such compounds the gap in r²SCAN+U was typically a third of HSE06's.", "The ground state leaves out spin–orbit coupling, which is strong on Ru, and can change or remove the moments, and with them the order and any gap."]}, "run_times": {"this_property": ["r²SCAN+U single point with electric field gradients (40 atoms, 80 k-points, spin-polarised): 2.2 min on 16 vCPUs (AMD EPYC).", "r²SCAN+U single point (40 atoms, 80 k-points, spin-polarised): 2.7 min on 16 vCPUs (AMD EPYC).", "Together these used 78 vCPU-minutes."]}}